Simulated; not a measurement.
{"formula": "C26H22N4O4", "space_group": "P-1", "property": "spin–orbit splittings at the band edges", "method": {"name": "r²SCAN with spin–orbit coupling", "program": "dft", "known_error": "In our tests on 11 semiconductors with no atom heavier than tellurium, r²SCAN's split-off energies were typically 5% under the measured ones (in Carrier and Wei, arXiv:cond-mat/0403409), while its gaps are usually too narrow, and its spin splittings have had only one test against measurement (Sakano et al., arXiv:1205.3005)."}, "notes": ["The bands, and so the gap, were made self-consistent with spin–orbit coupling, with no atom moved.", "The crystal has an inversion, which with time reversal keeps every level twofold, so no band's spins are split.", "Coordinates of k are in the reciprocal axes of the conventional cell.", "The remaining notes are on the crystal's structure and ground state.", "In a crystal of molecules, the gap in r²SCAN+rVV10 was typically 35 to 45% narrower than by G₀W₀ in our tests."], "values": {"r²SCAN_gap_without_the_coupling_eV": 2.22, "r²SCAN_gap_with_the_coupling_eV": 2.22, "valence_top_at": "zone-boundary point k = (0.5, 0, −0.5)", "conduction_bottom_at": "near k = (−0.1, 0.47, 0.21)", "valence_spin_splitting_meV": 0, "valence_spin_splitting_coefficient_α_eV_Å": 0, "conduction_spin_splitting_meV": 0, "conduction_spin_splitting_coefficient_α_eV_Å": 0}, "structure": {"cell": {"a": 4.349, "b": 11.24, "c": 11.892, "alpha": 108.54, "beta": 100.41, "gamma": 99}, "sites": [["C", "2i", 0.0203, 0.3962, 0.1286], ["C", "2i", 0.0474, 0.8545, 0.0303], ["C", "2i", 0.1162, 0.2496, 0.9475], ["C", "2i", 0.1447, 0.7077, 0.85], ["C", "2i", 0.1492, 0.3751, 0.0273], ["C", "2i", 0.1777, 0.8331, 0.9294], ["C", "2i", 0.2228, 0.4109, 0.552], ["C", "2i", 0.2523, 0.2232, 0.8386], ["C", "2i", 0.3056, 0.8895, 0.5453], ["C", "2i", 0.3244, 0.8269, 0.4265], ["C", "2i", 0.3848, 0.3066, 0.5136], ["C", "2i", 0.3901, 0.2476, 0.3916], ["C", "2i", 0.4547, 0.8524, 0.638], ["H", "2i", 0.0467, 0.494, 0.1902], ["H", "2i", 0.0713, 0.9511, 0.0935], ["H", "2i", 0.1823, 0.9672, 0.5667], ["H", "2i", 0.2332, 0.4529, 0.6495], ["H", "2i", 0.2451, 0.6904, 0.7708], ["H", "2i", 0.2205, 0.8561, 0.3524], ["H", "2i", 0.276, 0.456, 0.0106], ["H", "2i", 0.3059, 0.9143, 0.9127], ["H", "2i", 0.2719, 0.2809, 0.3231], ["H", "2i", 0.4429, 0.3043, 0.7385], ["H", "2i", 0.4474, 0.9022, 0.7315], ["O", "2i", 0.2477, 0.1143, 0.772], ["O", "2i", 0.373, 0.3286, 0.8188], ["N", "2i", 0.0707, 0.4509, 0.4733], ["N", "2i", 0.4753, 0.7311, 0.3971]], "relaxed_in": "r²SCAN+rVV10", "starting_structure": "a measured one from the Crystallography Open Database"}, "ground_state": {"method": "r²SCAN+rVV10", "program": "dft", "energy_above_hull_meV_per_atom": 224, "magnetic_order": "none"}, "notes_on_the_results": {"notes": ["Without the coupling, neither edge is a threefold level that lies clear of the other bands, so no split-off energy is given.", "The remaining notes are on the crystal's structure and ground state.", "Its volume ends 5% smaller than in the measured structure from which it began. The calculation leaves out thermal and zero-point expansion."]}, "run_times": {"this_property": ["r²SCAN single point, 2 runs (56 atoms): 7 s (20 k-points) and 14 s (90 k-points) on 16 vCPUs (AMD EPYC).", "r²SCAN single point with band energies, 2 runs (56 atoms, 20 k-points): 10 s (bands at 22 k-points) and 18 s (bands at 94 k-points) on 16 vCPUs.", "r²SCAN+SOC single point with band energies (56 atoms, 20 k-points, with a search for the band edges over many further k-points): 39 s on 16 vCPUs (AMD EPYC).", "Together these used 23 vCPU-minutes."]}}